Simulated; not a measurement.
{"material": "amorphous SiO₂/largely crystalline HfO₂ with an oxide layer of 50% Mg and 50% W", "family": "dipole layers between amorphous silica and largely crystalline hafnia", "design": {"dopant": "Mg", "codopant": "W", "share": 50}, "added_cations_1e14_per_cm2": {"Mg": 3.63, "W": 3.63}, "method": "Learned potentials made this structure. NEP89 quenched the two films, and PET-MAD relaxed them, and then, with every mass set to 25 u, melted the middle of the stack at 5000 K, held it at 3200 K for 4.5 ps, cooled it to 1400 K in 9 ps and then to 100 K, and relaxed it. r²SCAN at 500 eV (PAW, Γ point, dipole correction) then relaxed it for up to 12 steps, towards 0.12 eV/Å. Atoms tagged 0 stayed where the potentials put them, and those tagged 2 moved as one body. The undoped stacks' and crystalline oxides' values were calculated beforehand in the DFT code, with the same PAW files. A threshold shift is the vacuum step of a blank, which is the same stack with a layer of HfO₂, less this stack's.", "check_against_measurements": "This method missed its check: for six elements, differences between mean shifts were 0.32 V off, where 0.25 was allowed and predicting no change gives 0.44. That supports a large change's direction, and not its size. The other quantities are unchecked. No measured shift was compared for W.", "limits": "There is no silicon channel, gate metal or fixed charge, and the layer was put at the interface by hand. The potentials have no explicit long-range electrostatics. PET-MAD's energies favour large dipoles more than r²SCAN's do, so it probably exaggerates differences between layers. The slab's free faces can set its gap. The melt's height is fixed by an assumed volume for each oxide, which the added thickness mostly repeats.", "note": "This is one small glass. Its step scatters from glass to glass by 0.6 to 1.2 V, depending on the layer, so only the mean of many is a prediction. A state's shares are as the DFT code divides it among the atoms, and another division would give other shares.", "zero_of_the_shifts": "The blank only adds HfO₂ to HfO₂, which should shift nothing, yet its vacuum step lies 0.26 ± 0.05 V from that of the stack with no layer, for an unknown cause. So the zero of these shifts is unsure by about that much, and those from the blank were mostly more negative than the measured ones. This layer's mean shift is negative from the blank and positive from the stack with no layer, so the calculation doesn't show which way it moves a threshold.", "threshold_shift_of_all_cells_V": {"mean": -0.218, "standard_error": 0.084, "cells": 128, "mean_from_the_stack_with_no_layer": 0.047}, "r2SCAN": {"vacuum_step_hafnia_less_silica_eV": -0.304, "slab_gap_eV": 2.82, "highest_filled_state_shares": {"O": 0.94, "Si": 0.0, "Hf": 0.03, "W": 0.0, "Mg": 0.03}, "lowest_empty_state_shares": {"O": 0.39, "Si": 0.0, "Hf": 0.04, "W": 0.56, "Mg": 0.01}, "threshold_shift_V": -1.518, "largest_force_left_eV_per_angstrom": 1.615, "dopants": {"Mg": {"effective_coordination_number": 3.89, "oxygen_bond_angstrom": 1.976, "share_of_its_oxygens_on_Si": 0.47, "share_of_its_oxygens_on_Hf": 0.33}, "W": {"effective_coordination_number": 4.06, "oxygen_bond_angstrom": 1.796, "share_of_its_oxygens_on_Si": 0.29, "share_of_its_oxygens_on_Hf": 0.35}}, "Si_O_Si_bridges": 43, "oxygens_on_one_Si": 10, "O_O_bonds": 0}, "structure_from_the_learned_potentials": {"cell_angstrom": [10.5, 10.5, 29.0], "elements": "O O Si O O O O O O Si Si Si Si O O Si O Si O O O Si Si O O Si O O Si O O O O Si O Si Si O O Si O O O O O O O O Si O O O Si O O O O Si Si Si Si O Si Si O O O O O Si O O Hf O O Hf O Hf Hf O O O Hf Hf O O Hf O Hf O Hf O O O Hf O Hf O O O O O Hf O O O O O O O O O O O O O O O O Hf O O Hf Hf O O O Hf O O Hf Hf O O O Hf O O Hf Hf O Hf Hf Hf W O O O O Mg Mg O O W O Mg O O Mg W W O O O O O O O", "tags": "110010010100100011101110111010101001111001101001011001010110000100111010212121212121211122222212111112212222111211112111111211222211222212212122111111111111111111111111", "positions_angstrom": [[0.914, 2.978, 12.551], [4.386, 8.191, 9.738], [0.344, 5.976, 5.997], [9.718, 9.804, 5.185], [6.525, 2.845, 13.272], [4.152, 6.838, 7.684], [7.251, 0.693, 5.07], [8.293, 6.257, 13.736], [0.529, 8.757, 7.304], [7.345, 0.147, 11.123], [0.458, 9.596, 8.676], [3.5, 6.407, 6.257], [6.234, 2.3, 14.79], [6.832, 5.11, 6.547], [0.654, 3.058, 7.728], [5.507, 4.121, 6.415], [6.925, 10.385, 9.562], [9.467, 8.48, 11.022], [7.49, 5.111, 8.888], [6.113, 8.684, 7.689], [1.985, 2.165, 10.068], [6.017, 4.372, 9.216], [8.836, 5.769, 12.247], [4.323, 5.068, 5.8], [0.416, 8.482, 11.753], [1.528, 9.634, 11.339], [3.163, 6.073, 11.298], [5.189, 3.599, 7.923], [0.742, 2.093, 8.979], [5.562, 2.706, 5.543], [8.765, 7.016, 11.21], [8.28, 10.356, 7.273], [1.561, 2.934, 18.251], [6.818, 10.139, 7.956], [4.544, 0.043, 5.153], [0.499, 4.286, 13.42], [3.145, 6.006, 12.904], [6.092, 10.307, 12.082], [9.666, 8.957, 9.467], [5.759, 1.071, 5.707], [3.595, 9.379, 7.304], [5.282, 7.415, 11.933], [6.145, 3.341, 10.476], [9.48, 6.137, 6.926], [4.342, 5.22, 13.67], [8.721, 3.647, 7.277], [3.735, 7.748, 5.295], [1.69, 9.403, 9.716], [0.486, 8.895, 5.67], [10.139, 2.391, 10.164], [1.999, 5.027, 13.702], [1.92, 6.02, 6.474], [4.563, 8.34, 8.108], [8.039, 4.424, 11.844], [1.916, 9.595, 5.225], [5.158, 5.614, 9.766], [0.292, 7.362, 5.1], [4.563, 6.756, 10.691], [7.127, 3.082, 11.763], [8.717, 0.44, 5.801], [3.476, 9.358, 5.675], [0.119, 4.393, 5.518], [10.071, 3.192, 6.512], [0.82, 2.041, 11.279], [9.642, 1.796, 5.8], [0.574, 0.648, 8.3], [2.916, 9.66, 12.039], [10.119, 4.014, 14.68], [2.416, 2.727, 14.933], [8.234, 5.179, 7.414], [8.48, 9.608, 11.636], [5.866, 0.78, 7.303], [6.673, 5.905, 22.404], [0.134, 7.805, 14.5], [4.924, 7.019, 22.113], [6.819, 6.792, 18.496], [6.672, 4.532, 23.876], [4.96, 4.316, 19.752], [1.426, 3.242, 23.504], [1.924, 9.951, 14.947], [3.175, 4.533, 23.875], [6.517, 0.388, 20.078], [8.424, 8.492, 23.5], [3.126, 1.788, 18.674], [1.427, 9.747, 21.917], [10.242, 3.114, 20.037], [8.531, 4.234, 19.83], [6.783, 3.155, 19.875], [3.173, 5.905, 22.401], [3.174, 9.782, 23.876], [10.174, 0.659, 22.4], [10.174, 4.535, 23.877], [3.174, 2.092, 23.93], [6.674, 7.342, 23.929], [1.354, 9.474, 19.815], [1.426, 4.496, 21.92], [10.117, 6.968, 18.61], [10.181, 5.662, 20.283], [3.175, 4.97, 16.48], [7.012, 6.758, 16.285], [1.278, 8.16, 18.293], [8.422, 4.497, 21.921], [8.424, 3.241, 23.503], [8.438, 5.622, 18.398], [10.174, 2.093, 23.928], [3.173, 7.341, 23.926], [4.924, 1.77, 22.113], [10.174, 7.344, 23.928], [6.672, 5.631, 20.253], [4.424, 8.936, 17.79], [4.94, 8.933, 15.073], [8.422, 9.746, 21.916], [8.529, 0.519, 18.419], [10.206, 0.359, 20.281], [3.47, 0.846, 16.683], [3.355, 0.414, 20.186], [8.424, 7.021, 22.112], [3.154, 5.661, 20.174], [6.493, 8.293, 19.851], [6.964, 1.859, 18.287], [10.088, 8.379, 20.106], [10.391, 5.384, 12.393], [10.3, 1.64, 18.523], [6.674, 0.656, 22.403], [10.393, 1.591, 16.524], [3.237, 3.184, 20.134], [10.173, 9.785, 23.869], [1.425, 8.492, 23.5], [4.924, 9.743, 21.919], [1.426, 1.773, 22.113], [8.372, 9.559, 19.766], [1.448, 4.304, 19.809], [4.925, 4.494, 21.918], [6.675, 2.092, 23.929], [6.675, 9.783, 23.875], [4.924, 8.489, 23.502], [1.495, 0.403, 18.412], [8.424, 1.772, 22.112], [3.174, 0.656, 22.404], [2.958, 6.892, 18.385], [1.424, 7.022, 22.111], [4.889, 9.457, 19.882], [10.173, 5.907, 22.404], [4.925, 3.24, 23.502], [8.425, 7.223, 15.306], [4.956, 2.665, 18.278], [5.63, 0.794, 14.78], [2.839, 7.474, 13.487], [2.489, 7.455, 16.254], [9.212, 3.003, 16.018], [1.586, 1.163, 15.807], [0.706, 0.507, 11.72], [7.841, 1.666, 11.41], [1.802, 8.201, 14.816], [7.36, 2.404, 15.926], [4.627, 9.234, 11.517], [3.195, 8.299, 19.93], [8.643, 3.03, 18.069], [6.428, 9.674, 13.903], [4.789, 10.114, 16.39], [3.491, 4.121, 15.03], [4.93, 5.933, 18.34], [8.384, 8.182, 18.27], [1.323, 5.684, 18.334], [9.696, 6.827, 16.491], [5.063, 3.3, 15.369], [7.998, 8.884, 14.852], [6.228, 0.173, 17.252]]}, "structure_after_r2SCAN": {"cell_angstrom": [10.5, 10.5, 29.0], "elements": "O O Si O O O O O O Si Si Si Si O O Si O Si O O O Si Si O O Si O O Si O O O O Si O Si Si O O Si O O O O O O O O Si O O O Si O O O O Si Si Si Si O Si Si O O O O O Si O O Hf O O Hf O Hf Hf O O O Hf Hf O O Hf O Hf O Hf O O O Hf O Hf O O O O O Hf O O O O O O O O O O O O O O O O Hf O O Hf Hf O O O Hf O O Hf Hf O O O Hf O O Hf Hf O Hf Hf Hf W O O O O Mg Mg O O W O Mg O O Mg W W O O O O O O O", "tags": "110010010100100011101110111010101001111001101001011001010110000100111010212121212121211122222212111112212222111211112111111211222211222212212122111111111111111111111111", "positions_angstrom": [[0.769, 3.017, 12.543], [4.367, 8.278, 9.723], [0.344, 5.976, 5.997], [9.718, 9.804, 5.185], [6.808, 2.9, 13.306], [4.152, 6.838, 7.684], [7.251, 0.693, 5.07], [8.513, 6.537, 13.521], [0.529, 8.757, 7.304], [7.188, 0.201, 11.095], [0.458, 9.596, 8.676], [3.5, 6.407, 6.257], [6.519, 2.5, 14.848], [6.832, 5.11, 6.547], [0.654, 3.058, 7.728], [5.507, 4.121, 6.415], [6.849, 10.419, 9.54], [9.274, 8.524, 10.902], [7.51, 5.093, 8.889], [6.113, 8.684, 7.689], [1.958, 2.222, 10.083], [6.022, 4.384, 9.205], [8.884, 5.862, 12.058], [4.323, 5.068, 5.8], [0.151, 8.521, 11.72], [1.388, 9.532, 11.417], [3.187, 6.279, 11.172], [5.189, 3.599, 7.923], [0.73, 2.09, 8.984], [5.562, 2.706, 5.543], [8.676, 7.008, 10.924], [8.28, 10.356, 7.273], [1.839, 3.469, 18.107], [6.818, 10.139, 7.956], [4.544, 0.043, 5.153], [0.541, 4.479, 13.232], [3.346, 5.933, 12.744], [5.939, 10.44, 12.092], [9.565, 9.104, 9.402], [5.759, 1.071, 5.707], [3.595, 9.379, 7.304], [5.52, 7.394, 11.762], [6.135, 3.394, 10.498], [9.48, 6.137, 6.926], [4.437, 4.754, 13.141], [8.721, 3.647, 7.277], [3.735, 7.748, 5.295], [1.634, 9.371, 9.788], [0.486, 8.895, 5.67], [10.115, 2.3, 10.172], [2.092, 5.058, 13.453], [1.92, 6.02, 6.474], [4.563, 8.34, 8.108], [8.091, 4.482, 11.775], [1.916, 9.595, 5.225], [5.162, 5.645, 9.665], [0.292, 7.362, 5.1], [4.643, 6.828, 10.58], [7.197, 3.136, 11.728], [8.717, 0.44, 5.801], [3.476, 9.358, 5.675], [0.119, 4.393, 5.518], [10.071, 3.192, 6.512], [0.807, 2.042, 11.304], [9.642, 1.796, 5.8], [0.574, 0.648, 8.3], [2.683, 9.199, 12.29], [10.186, 4.473, 14.549], [2.457, 2.609, 14.732], [8.234, 5.179, 7.414], [8.246, 9.567, 11.62], [5.866, 0.78, 7.303], [7.058, 6.514, 22.21], [0.79, 7.71, 14.17], [5.309, 7.627, 21.919], [7.164, 7.34, 18.32], [7.057, 5.14, 23.682], [5.309, 4.87, 19.58], [1.81, 3.85, 23.31], [2.198, 10.087, 14.854], [3.56, 5.141, 23.681], [6.95, 1.03, 20.023], [8.809, 9.1, 23.306], [3.456, 2.385, 18.445], [1.812, 10.355, 21.723], [10.583, 3.706, 19.911], [8.888, 4.828, 19.657], [7.113, 3.754, 19.737], [3.558, 6.514, 22.208], [3.558, 10.39, 23.682], [10.559, 1.267, 22.206], [10.559, 5.143, 23.683], [3.559, 2.7, 23.737], [7.059, 7.95, 23.735], [1.763, 10.048, 19.606], [1.81, 5.104, 21.726], [10.506, 7.533, 18.414], [10.543, 6.262, 20.086], [3.265, 4.906, 16.113], [7.389, 7.139, 16.09], [1.687, 8.715, 18.112], [8.807, 5.105, 21.727], [8.809, 3.85, 23.31], [8.8, 6.18, 18.192], [10.559, 2.702, 23.734], [3.558, 7.949, 23.732], [5.309, 2.378, 21.92], [10.559, 7.953, 23.734], [7.053, 6.235, 20.059], [4.901, 9.114, 17.558], [5.124, 9.3, 14.86], [8.807, 10.354, 21.722], [8.834, 1.039, 18.258], [10.612, 0.943, 20.079], [3.763, 1.032, 16.497], [3.714, 1.041, 19.949], [8.808, 7.629, 21.918], [3.528, 6.254, 20.024], [6.869, 8.898, 19.665], [7.262, 2.388, 18.236], [10.487, 8.971, 19.886], [10.445, 5.456, 12.076], [10.61, 2.211, 18.385], [7.058, 1.264, 22.209], [10.598, 2.029, 16.399], [3.569, 3.768, 19.914], [10.558, 10.393, 23.676], [1.81, 9.1, 23.306], [5.308, 10.352, 21.725], [1.81, 2.381, 21.919], [8.751, 10.093, 19.598], [1.781, 4.875, 19.631], [5.31, 5.102, 21.724], [7.06, 2.7, 23.736], [7.06, 10.391, 23.681], [5.309, 9.098, 23.308], [1.832, 0.934, 18.115], [8.809, 2.381, 21.918], [3.558, 1.264, 22.21], [3.362, 7.444, 18.28], [1.808, 7.63, 21.917], [5.342, 10.146, 19.627], [10.558, 6.515, 22.21], [5.31, 3.849, 23.308], [8.8, 7.506, 15.095], [5.286, 3.218, 18.108], [6.328, 0.888, 14.972], [3.563, 7.253, 13.669], [2.904, 7.677, 16.167], [9.433, 3.444, 15.94], [1.692, 1.144, 15.889], [0.834, 0.52, 11.792], [7.813, 1.679, 11.333], [2.35, 8.348, 14.626], [7.532, 2.939, 16.006], [4.555, 9.106, 11.856], [3.631, 8.961, 19.721], [8.978, 3.561, 17.97], [6.792, 9.836, 13.802], [5.125, 10.416, 16.28], [3.541, 3.983, 14.72], [5.291, 6.38, 18.14], [8.742, 8.709, 18.088], [1.702, 6.223, 18.157], [10.101, 7.363, 16.282], [5.09, 3.16, 15.197], [8.468, 9.172, 14.624], [6.213, 0.616, 17.626]]}, "run_times": ["melt and quench of 2 cells with the learned potential PET-MAD, 64 runs (168 atoms): 2,163 to 6,279 s each on 4 vCPUs (AMD EPYC, Intel Xeon).", "r²SCAN relaxation, 128 runs (168 atoms): 108 to 1,215 s each on 16 vCPUs (AMD EPYC, Intel Xeon).", "HSE06 single point, 4 runs (168 atoms): 489 to 774 s each on 16 vCPUs (AMD EPYC)."]}